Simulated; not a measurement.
{"formula": "Mg4CoSn", "space_group": "Immm", "property": "orbital make-up of the electronic states", "method": {"name": "r²SCAN, with Löwdin's projections of the states", "program": "our DFT code", "known_error": "In our tests on 61 crystals, our DFT code and VASP agreed within 0.05 eV on a centre and 1 point on a share nine times in ten, but another choice of orbitals often changes a share by 10 to 60% of itself, and typically moves a centre by 0.1 eV, or by 0.3 for an early metal's d and 0.7 for a metal's p."}, "notes": ["Our DFT code projects the states on free atoms' orbitals, made orthogonal by Löwdin's method, and our own script averages over energy, so counts and shares are approximate.", "A shell's centre is the mean energy of the middle 80% of its filled states, over all its element's atoms, and its marks are the means around their 10% and 90% points. Its count includes its share of the bonds, so a formally empty shell has one too.", "Energies are from the Fermi level, and states are counted down to −12 eV, or −17 for Sn 5s and Sn 5p. A shell may have gaps between its marks, so its centre is a mean and needn't be a level. Weight in a distant band can pull a mark far out, and the centre too.", "Densities of states are of both spins, and are converged to about 5%, except beside narrow peaks and in dips. Those at the Fermi level are averaged over about 0.1 eV, so beside a steep edge they take in its tail.", "These states are calculated without spin–orbit coupling, which would split Sn 5p.", "The remaining notes are on the crystal's structure and ground state.", "r²SCAN puts the magnetic metals Cr, Fe and Co too low in energy beside many of their compounds, so one that has been made can seem unstable, most of all where that element is among its competing phases.", "r²SCAN can give a metal moments that are too large, or that the real one lacks, and can choose the wrong order."], "caution": "Some of these results are doubtful; see the notes after them.", "values": {"filled_shells": {"Co 3d": {"electrons_per_atom": 8.1, "centre_eV": -1.89, "lower_mark_eV": -3.4, "upper_mark_eV": -0.7}, "Sn 5s": {"electrons_per_atom": 1.8, "centre_eV": -7.55, "lower_mark_eV": -8.8, "upper_mark_eV": -3.3}, "Sn 5p": {"electrons_per_atom": 4.4, "centre_eV": -2.59, "lower_mark_eV": -4.8, "upper_mark_eV": -0.7}}, "states_at_the_fermi_level_per_eV_per_atom": 0.19, "mean_states_per_eV_per_atom_in_ranges_from_the_fermi_level": {"−1.5 to 0 eV": 0.6, "−0.3 to 0 eV": 0.25, "0 to 0.3 eV": 0.21, "0 to 1.5 eV": 0.44}, "shares_at_the_fermi_level_percent": {"Sn 5p": 27, "Co 3d": 10, "Sn 5s": 2, "the rest": 62}, "states_at_the_fermi_level_per_eV_per_atom_of_its_element": {"Co 3d": 0.11, "Sn 5s": 0.017, "Sn 5p": 0.31}}, "structure": {"cell": {"a": 4.887, "b": 7.438, "c": 13.58}, "sites": [["Mg", "4g", 0, 0.298, 0], ["Mg", "4i", 0, 0, 0.1744], ["Mg", "8l", 0, 0.2695, 0.3701], ["Co", "4e", 0.2558, 0, 0], ["Sn", "4j", 0.5, 0, 0.3159]], "relaxed_in": "r²SCAN", "starting_structure": "a calculated one from the Alexandria database"}, "ground_state": {"method": "r²SCAN", "program": "our DFT code", "energy_above_hull_meV_per_atom": 84, "magnetic_order": "ferromagnetic"}, "notes_on_the_results": {"notes": ["Within 1.5 eV of the Fermi level the density of states, per eV and atom and averaged over about 0.1 eV, is highest (0.83) at the lower end of that range. Within 1.5 eV of the Fermi level it is lowest (0.17) at +0.10 eV.", "The rest of the states lies in shells that aren't named, such as most elements' outer s, or in no orbital, as between the atoms. At the Fermi level it is so large that the named shells are a poor description. Most metals' empty p shells aren't projected on, so their neighbours' counts and shares take in part of that weight."]}, "run_times": {"this_property": ["Our DFT code, r²SCAN single point with density of states (12 atoms, 8×8×8 k-mesh, 14×14×14 k-mesh for the density of states, spin-polarised): 2.2 min on 16 vCPUs (AMD EPYC)."]}}